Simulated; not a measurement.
{"formula": "ZnSiAs2", "space_group": "I-42d", "property": "point defect", "of": {"defect": "As vacancy"}, "method": {"name": "DD-RSH-CAM supercell at one k-point, with the atoms held where r²SCAN left them after a search in PBEsol, and corrected for its size", "program": "VASP 6.6.1, with our DFT code for the band gap and the permittivities, and pydefect 0.10.1 for the correction", "known_error": "Seven anion vacancies' levels were 0.2 eV from measured ones on average."}, "notes": ["The remaining notes are on the crystal's structure and ground state.", "The gap in r²SCAN is typically 20 to 30% too narrow, by our tests."], "caution": "Some of these results are doubtful; see the notes after them.", "structure": {"cell": {"a": 5.606, "c": 10.926}, "sites": [["Zn", "4a", 0, 0, 0], ["Si", "4b", 0, 0, 0.5], ["As", "8d", 0.2628, 0.25, 0.125]], "relaxed_in": "r²SCAN", "starting_structure": "a calculated one from the Materials Project"}, "values": {"host_band_gap_eV": 1.77, "stable_charges": [1, 0, -1, -2], "transition_levels": [{"charges": "+1/0", "above_valence_band_eV": 0.58, "below_conduction_band_eV": 1.19}, {"charges": "0/-1", "above_valence_band_eV": 0.67, "below_conduction_band_eV": 1.1}, {"charges": "-1/-2", "above_valence_band_eV": 1.68, "below_conduction_band_eV": 0.08}]}, "ground_state": {"method": "r²SCAN", "program": "our DFT code", "energy_above_hull_meV_per_atom": 0, "magnetic_order": "none"}, "notes_on_the_results": {"notes": ["Charges from +3 to −3 were calculated, in a supercell of 48 atoms whose images lie 10.4 Å apart. There, at one mean-value k-point, away from Γ, VASP relaxed 21 defect structures with PBEsol, and then, with r²SCAN, the best at each charge that the defect held. A relaxation stops, often at its first step in the second functional, once it is predicted to gain under 4 meV more in the first or 8 meV in the second, and that gain is counted. One that runs out of steps may have up to 50 meV left. The size correction (after Kumagai and Oba) uses a static permittivity of 12.6.", "VASP then ran DD-RSH-CAM on five of the defect's structures and on the perfect cell, with the atoms held. Those are the states that were stable in r²SCAN or might become so, and the hybrid hasn't tested any other charge. The valence-band top is the perfect cell's highest level, moved by r²SCAN's step from its k-point to the true top, and the gap of 1.8 eV is DD-RSH-CAM's by our DFT code. DD-RSH-CAM's share of exact exchange falls from 100% at short range to 9% at long range, which is the inverse of the crystal's electronic permittivity, and is half way between at 0.4 Å.", "As the Fermi level rises through the gap, the defect's charge goes from +1 to 0, then −1, then −2. (+1/0) lies 0.58 eV above the valence-band top and 1.19 eV below the conduction-band bottom. (0/−1) lies 0.67 eV above the valence-band top and 1.10 eV below the conduction-band bottom. (−1/−2) lies 1.68 eV above the valence-band top and 0.08 eV below the conduction-band bottom.", "Counting from the valence-band top, the study from r²SCAN's energies, in HSE06's gap of 1.8 eV, has (+1/0) at 0.53 eV; (0/−1) at 0.57 eV; (−1/−2) at 1.32 eV; (−2/−3) at 1.73 eV. That puts (+1/0) 1.24 eV, (0/−1) 1.20 eV, (−1/−2) 0.45 eV and (−2/−3) 0.04 eV below HSE06's conduction-band bottom.", "At a charge of +1, its 2 nearest Si (at first 2.37 Å away) move about 0.2 Å inwards, and its 2 nearest Zn (at first 2.45 Å away) move about 0.35 Å outwards. At a charge of 0, with one unpaired electron and 46% of the atoms' spin on two Si, its 2 nearest Si (at first 2.37 Å away) move about 0.25 Å inwards, and its 2 nearest Zn (at first 2.45 Å away) move about 0.3 Å outwards. At a charge of −1, one Zn atom nearby moves 1.6 Å towards the site, and then has 2 Si at 2.45 to 2.56 Å and 1 As at 2.77 Å. At a charge of −2, with one unpaired electron and 47% of the atoms' spin on two Zn, one Zn atom nearby moves 2.6 Å, into the empty site, and then has 2 Si at 2.35 Å and 1 Zn at 2.47 Å.", "That near the conduction-band bottom, and at so high a charge, (−1/−2) may not lie in the gap at all, given the error of the correction for the cell's size.", "At a charge of −2 it has in effect become Zn on As's site beside a vacancy of Zn. No barrier to that change was calculated, so a plain vacancy may persist, with other levels. Only the nearest neighbours are listed, so longer bonds may be left out.", "The charge 0 is stable by only 0.05 eV, which is within this method's error, so it may not be stable at all."]}, "run_times": {"this_property": ["Our DFT code, r²SCAN DFPT permittivity and Born charges with their ground state (8 atoms, 147 k-points, 9×9×9 k-mesh for the density and further k-points of its own for the field's response): 24 s on 16 vCPUs (AMD EPYC).", "Our DFT code, RPA@r²SCAN dielectric matrix at one q-point with its ground state (8 atoms, 4 k-points, 716 empty bands, 150 eV screening cutoff): 11 s on 16 vCPUs (Intel Xeon).", "Our DFT code, DD-RSH-CAM single point (8 atoms, 5×5×5 k-mesh): 43 s on 16 vCPUs (Intel Xeon).", "Our DFT code, DD-RSH-CAM's screened stand-in single point with band energies (8 atoms, 5×5×5 k-mesh, bands at 3 k-points): 54 s on 16 vCPUs (AMD EPYC).", "Our DFT code, r²SCAN single point (8 atoms, 75 k-points): 4 s on 4 vCPUs (AMD EPYC).", "Our DFT code, HSE06 single point with band energies (8 atoms, 5×5×5 k-mesh, bands at 3 k-points): 44 s on 16 vCPUs (AMD EPYC).", "Our DFT code, r²SCAN single point with band energies (8 atoms, 5×5×5 k-mesh, bands at 4 k-points): 4 s on 4 vCPUs (AMD EPYC).", "Our DFT code, r²SCAN DFPT Γ-point phonons, permittivity and Born charges with their ground state (8 atoms, 147 k-points, 9×9×9 k-mesh for the density and further k-points of its own for the field's response): 49 s on 16 vCPUs (AMD EPYC).", "pydefect, finite-size charge corrections, 26 runs: 2 s each on 4 vCPUs (AMD EPYC), summing to 52 s.", "Its runs, timed or not, include those on the perfect crystal, and the semilocal search for the defect's structures."]}}